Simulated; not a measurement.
{"formula": "Rb3Sc2F9", "space_group": "R-3c", "property": "relaxed structure and formation energy", "method": {"name": "r²SCAN", "program": "dft", "known_error": "On oxides and halides in our tests, it missed measured formation enthalpies by 0.07 eV per atom and volumes by 1% on average. Its competing phases and elements may have used any of our builds. Put on one zero, their energies agreed within 0.13 meV per atom in nine of ten, but about one magnetic run in fifty ended in another state."}, "notes": ["A learned potential took the relaxation's first steps, and DFT finished it. No distortion of lower symmetry was looked for, except any that an order of spins or orbitals brings, so the crystal may be unstable against one.", "The hull is built from a list of measured and predicted phases of these elements, in the same method. Most of those were relaxed by a learned potential and then loosely by DFT, which in a few left the potential's cell as it was.", "In our tests the cohesive energies of 22 transition metals missed by 0.4 eV per atom on average, and a compound carries its elements' errors in proportion.", "A label such as F1 counts that element's sites, in the structure's order.", "The formation energy is relative to bcc Rb, hcp Sc (ferromagnetic in r²SCAN, unlike the real metal; the moments lower that metal by about 40 meV per Sc atom) and F₂ molecules.", "Our list of phases has no other structure of this formula, so none was compared.", "The gap of a halide in r²SCAN is typically 25 to 35% too narrow, by our tests."], "values": {"formation_energy_eV_per_atom": -3.75, "energy_above_hull_meV_per_atom": 35, "cohesive_energy_eV_per_atom": 5.05, "band_gap_eV": 7.44, "gap_is_direct": true, "least_direct_gap_eV": 7.44, "density_g_per_cm3": 3.67, "volume_Å3_per_atom": 16.71, "magnetic_order": "none", "dimensions_of_bonding": 3, "is_polar": false, "nearest_neighbours_Å": {"Sc–F": 1.94, "Rb–F": 2.97}, "neighbours": {"Rb": "12 F at 2.97 to 3.14 Å [RbF₁₂ anticuboctahedron]", "Sc": "6 F (3 at 1.94 and 3 at 2.13 Å) [ScF₆ octahedron, angles 75 to 104°]", "F1": "2 Sc at 2.13 Å (91° apart) and 4 Rb (2 at 3.13 and 2 at 3.14 Å)", "F2": "1 Sc at 1.94 Å and 4 Rb at 2.97 to 3.08 Å"}, "shortest_distances_of_other_pairs_Å": {"Sc–Sc": 3.03, "Rb–Sc": 3.63}, "lowest_mixture_of_other_formulas": [{"formula": "Rb2ScF5", "space_group": "C2/m", "share_of_atoms": 0.762, "formation_energy_eV_per_atom": -3.697, "structure_is_by_analogy": true}, {"formula": "RbSc2F7", "space_group": "Cmmm", "share_of_atoms": 0.238, "formation_energy_eV_per_atom": -4.064, "structure_is_by_analogy": true}], "energy_above_that_mixture_meV_per_atom": 35}, "structure": {"cell": {"a": 10.672, "c": 14.231}, "sites": [["Rb", "18e", 0.338, 0, 0.25], ["Sc", "12c", 0, 0, 0.1434], ["F", "18e", 0.8604, 0, 0.25], ["F", "36f", 0.0049, 0.1676, 0.4133]], "relaxed_in": "r²SCAN", "before_relaxation": {"source": "a calculated one from the Alexandria database", "space_group": "R-3c", "cell": {"a": 10.901, "c": 14.629}, "sites": [["Rb", "18e", 0.3388, 0, 0.25], ["Sc", "12c", 0, 0, 0.1449], ["F", "18e", 0.8618, 0, 0.25], ["F", "36f", 0.0056, 0.1657, 0.411]]}}, "notes_on_the_results": {"notes": ["Through its 6 F, Sc shares a face with 1 Sc. That count leaves out Rb.", "No moments survive from a start with parallel spins.", "The band gap is direct, at Γ."]}, "run_times": {"relaxation_and_ground_state": ["The learned potential PET-MAD, first guess at the structure, which DFT may not use (28 atoms): 12 s on 4 vCPUs (AMD EPYC).", "r²SCAN single point (28 atoms, 3×3×3 k-mesh, spin-polarised): 11 s on 4 vCPUs (AMD EPYC).", "r²SCAN single point (28 atoms, 108 k-points): 5 s on 16 vCPUs (AMD EPYC).", "r²SCAN relaxation (28 atoms, 3×3×3 k-mesh, 5 steps): 5 s on 16 vCPUs (AMD EPYC).", "r²SCAN single point with band energies, 2 runs (28 atoms, 3×3×3 k-mesh): 5 s (bands at 22 k-points) and 6 s (bands at 29 k-points) on 16 vCPUs (AMD EPYC).", "Together these used 7.1 vCPU-minutes."]}}